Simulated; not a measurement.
{"material": "amorphous C₄₆Si₂₄H₁₉N₁₁ at 2.777 g/cm³", "family": "covalent amorphous films", "design": {"base": "C", "second": "Si", "second_percent": 24, "third": "H", "third_percent": 19, "fourth": "N", "fourth_percent": 11, "packing": 103}, "nominal_atomic_percent": {"C": 46.0, "H": 19.0, "N": 11.0, "Si": 24.0}, "method": "One cell of this glass, which learned potentials quenched from the melt and DFT then relaxed. One cell's values scatter about the glass's. Springs hindered gas molecules from forming while it was hot, and where there is Si they also hinder any O from bonding to C or H. The density is an input. So fast a quench leaves far more dangling bonds than a real film has, and the composition may really crystallise or unmix. VASP then calculated the cells in r²SCAN+rVV10 at one k-point, without spin. A cell counts as relaxed if no force is over 0.15 eV/Å. A learned potential proposes how the ions follow a strain or a field, and directions in which it slides are pinned. That can leave one cell's modulus a fifth too high. The moduli are Voigt's averages, an upper bound. Neighbours are counted within 0.4 Å of the sum of their covalent radii but not across four-membered rings, and their means are over the atoms other than hydrogen. The mean bond length averages each kind of bond's median, and leaves out bonds to hydrogen. The formation energy is from the elements' crystals and molecules, whose runs had their own cutoff and k-meshes, with no correction. The electrons' responses are plain r²SCAN's. The spectrum is of independent electrons on a finer mesh, with the empty bands raised by HSE06's shift. The index is at 633 nm, from ε∞ in a finite field, with that spectrum's dispersion. A defect's absorption can pull a cell's index below √ε∞.", "check_against_measurements": {"summary": "Against measurements on deposited films, at their measured densities, this method's mean error, and its root-mean-square error in a change, were: Young's modulus 15% high and 31% (9 cases, and 4 with no value); index 31% high and 76% (10 cases, and 7 with no value); dielectric constant κ 4% low and 23% (13 cases, and 1 with no value). Over amorphous materials of all sorts, they were 1% high and 2% for 50 bond lengths, and 1% high and 13% for 53 coordination numbers. The index did no better than predicting no change. No formation energy or thermal conductivity was compared.", "properties": {"Young's modulus": {"bar": "missed, with an error in a change of 31%, against a bar of 22% and 143% for predicting no change", "least_change_taken_as_resolved": "37%"}, "dielectric constant κ": {"bar": "missed, with an error in a change of 23%, against a bar of 15% and 40% for predicting no change", "least_change_taken_as_resolved": "27%"}, "mean bond length": {"bar": "missed, with an error in a change of 2.7% among films, against a bar of 2% and 22% for predicting no change", "least_change_taken_as_resolved": "4%"}, "mean coordination number": {"bar": "missed, with an error in a change of 13% (15% among films), against a bar of 10% and 69% for predicting no change", "least_change_taken_as_resolved": "17%"}}, "failed": {"refractive index": "an error in a change of 76%, against a bar of 3.5% and 18% for predicting no change"}}, "atoms_in_the_cell": {"C": 52, "H": 22, "N": 12, "Si": 27}, "density_g_per_cm3": 2.777, "youngs_modulus_gpa": 271.932, "mean_coordination": 3.67, "mean_bond_length_angstrom": 1.72, "formation_energy_ev_per_atom": 0.065, "pressure_gpa": 10.454, "bulk_modulus_gpa": 184.556, "shear_modulus_gpa": 108.389, "hse06_gap_between_levels_at_gamma_ev": 0.624, "failures": ["It gave no response to a field. Its gap in r²SCAN is under 0.25 eV, which is too narrow for a finite field."], "structure_from_the_learned_potential": {"cubic_cell_side_angstrom": 9.798, "positions_angstrom": {"C": [[5.697, 2.405, 6.473], [5.852, 1.763, 3.858], [8.714, 1.957, 3.917], [8.718, 2.333, 6.482], [0.812, 0.193, 7.649], [7.167, 3.549, 2.612], [5.154, 0.687, 1.392], [8.667, 9.063, 6.438], [4.445, 2.091, 4.419], [5.665, 9.283, 4.848], [7.333, 7.354, 9.064], [0.246, 9.668, 1.081], [7.75, 7.907, 6.557], [1.917, 7.661, 5.489], [7.589, 8.432, 0.302], [3.254, 1.691, 6.81], [4.46, 1.987, 6.003], [8.442, 3.333, 3.43], [9.713, 8.986, 7.423], [2.86, 8.785, 5.862], [7.243, 3.334, 8.722], [2.005, 2.968, 5.003], [7.405, 0.037, 9.6], [5.911, 0.302, 3.722], [8.409, 3.623, 1.764], [7.303, 5.974, 9.749], [5.496, 2.152, 1.406], [0.633, 7.443, 9.351], [6.432, 2.272, 2.534], [8.927, 4.381, 4.365], [3.2, 0.863, 7.969], [7.738, 1.098, 0.638], [5.77, 5.352, 7.501], [6.202, 9.797, 2.337], [9.771, 7.591, 7.951], [1.948, 1.732, 4.098], [8.707, 7.263, 3.429], [9.337, 6.817, 2.2], [7.42, 1.039, 2.06], [8.793, 1.527, 5.23], [8.278, 7.092, 7.784], [2.033, 2.475, 6.508], [2.051, 0.175, 8.387], [8.575, 0.127, 5.382], [8.692, 0.983, 2.84], [2.886, 6.754, 7.977], [0.015, 0.335, 2.418], [7.406, 7.569, 3.427], [6.885, 0.262, 8.325], [0.802, 5.023, 6.479], [6.616, 4.96, 2.519], [3.34, 1.134, 3.693]], "H": [[6.076, 2.37, 0.504], [6.175, 5.369, 3.421], [6.59, 2.009, 4.612], [8.101, 9.499, 4.514], [5.424, 6.092, 8.232], [9.276, 7.223, 4.354], [3.547, 4.404, 6.971], [1.323, 0.996, 4.596], [0.786, 0.156, 3.146], [1.149, 8.008, 4.788], [2.309, 9.634, 6.22], [6.167, 3.073, 5.742], [5.701, 0.122, 5.74], [0.476, 3.571, 2.238], [8.569, 5.371, 4.1], [1.423, 1.997, 3.184], [0.571, 6.553, 2.348], [4.126, 0.663, 8.495], [4.467, 2.744, 8.471], [9.419, 0.458, 0.414], [3.502, 5.868, 7.838], [5.256, 0.277, 0.387]], "N": [[3.606, 7.765, 3.458], [0.195, 2.494, 9.125], [5.208, 7.19, 1.318], [4.73, 4.522, 0.188], [2.847, 2.163, 0.779], [4.057, 5.315, 4.938], [2.916, 9.029, 1.216], [2.613, 6.32, 1.237], [3.597, 4.086, 2.622], [2.017, 4.454, 9.03], [1.706, 5.586, 3.717], [1.046, 4.053, 1.556]], "Si": [[8.429, 2.695, 0.137], [1.514, 3.135, 0.203], [0.42, 1.927, 7.446], [3.393, 0.809, 1.766], [3.797, 9.218, 4.373], [1.656, 9.043, 0.083], [6.272, 8.42, 7.788], [6.611, 7.642, 5.065], [2.235, 5.014, 2.235], [9.291, 8.012, 0.836], [2.17, 4.152, 7.351], [3.621, 7.587, 1.77], [0.93, 4.471, 4.755], [8.211, 5.458, 1.532], [5.443, 3.824, 8.534], [7.585, 5.19, 8.008], [8.813, 4.215, 6.285], [7.101, 1.933, 7.536], [1.27, 6.734, 6.898], [6.565, 8.1, 1.851], [4.021, 7.937, 7.086], [3.652, 3.756, 4.293], [5.168, 6.138, 5.956], [5.779, 5.598, 0.967], [4.123, 3.297, 1.214], [2.007, 6.166, 9.448], [2.917, 6.535, 4.445]]}}, "structure_relaxed_by_dft": {"cubic_cell_side_angstrom": 9.798, "positions_angstrom": {"C": [[5.672, 2.512, 6.548], [5.846, 1.784, 3.877], [8.722, 1.964, 3.899], [8.712, 2.344, 6.448], [0.791, 0.208, 7.657], [7.159, 3.554, 2.612], [5.143, 0.663, 1.422], [8.649, 9.066, 6.438], [4.436, 2.096, 4.44], [5.726, 9.29, 4.873], [7.327, 7.363, 9.069], [0.233, 9.687, 1.034], [7.744, 7.891, 6.555], [1.925, 7.699, 5.487], [7.589, 8.443, 0.318], [3.256, 1.711, 6.828], [4.46, 2.01, 6.033], [8.438, 3.349, 3.406], [9.67, 9.006, 7.464], [2.913, 8.781, 5.896], [7.256, 3.355, 8.72], [1.992, 2.955, 4.982], [7.427, 0.04, 9.614], [5.918, 0.317, 3.762], [8.418, 3.632, 1.766], [7.301, 5.978, 9.753], [5.483, 2.134, 1.399], [0.638, 7.403, 9.346], [6.429, 2.271, 2.532], [8.93, 4.386, 4.347], [3.183, 0.902, 7.998], [7.707, 1.117, 0.665], [5.766, 5.347, 7.493], [6.179, 9.793, 2.36], [9.749, 7.597, 7.962], [1.934, 1.713, 4.089], [8.733, 7.267, 3.423], [9.357, 6.81, 2.198], [7.383, 1.048, 2.092], [8.792, 1.519, 5.202], [8.292, 7.062, 7.793], [2.019, 2.466, 6.479], [2.04, 0.164, 8.376], [8.593, 0.107, 5.353], [8.692, 0.988, 2.824], [2.87, 6.729, 7.952], [0.01, 0.342, 2.375], [7.422, 7.552, 3.416], [6.992, 0.265, 8.313], [0.807, 5.014, 6.473], [6.595, 4.957, 2.526], [3.342, 1.139, 3.712]], "H": [[6.057, 2.338, 0.491], [6.148, 5.375, 3.427], [6.564, 2.069, 4.634], [8.168, 9.448, 4.469], [5.365, 6.05, 8.233], [9.304, 7.239, 4.353], [3.586, 4.34, 7.028], [1.319, 0.974, 4.605], [0.779, 0.111, 3.102], [1.18, 8.072, 4.771], [2.41, 9.668, 6.238], [6.158, 3.132, 5.777], [5.696, 0.099, 5.784], [0.358, 3.676, 2.202], [8.551, 5.378, 4.1], [1.41, 1.977, 3.169], [0.595, 6.554, 2.318], [4.103, 0.686, 8.531], [4.475, 2.646, 8.572], [9.485, 0.498, 0.319], [3.45, 5.828, 7.739], [5.228, 0.214, 0.43]], "N": [[3.65, 7.755, 3.464], [0.173, 2.488, 9.128], [5.209, 7.189, 1.296], [4.728, 4.502, 0.142], [2.831, 2.149, 0.786], [4.03, 5.309, 4.97], [2.88, 9.018, 1.242], [2.622, 6.319, 1.228], [3.614, 4.101, 2.606], [2.008, 4.426, 9.032], [1.713, 5.603, 3.715], [1.053, 4.052, 1.566]], "Si": [[8.415, 2.727, 0.141], [1.495, 3.123, 0.218], [0.405, 1.937, 7.428], [3.375, 0.805, 1.782], [3.811, 9.213, 4.378], [1.658, 9.008, 0.061], [6.307, 8.397, 7.818], [6.649, 7.601, 5.056], [2.237, 5.022, 2.234], [9.294, 7.998, 0.83], [2.176, 4.135, 7.347], [3.628, 7.579, 1.767], [0.925, 4.473, 4.735], [8.196, 5.472, 1.55], [5.431, 3.771, 8.454], [7.584, 5.21, 8.01], [8.777, 4.24, 6.257], [7.155, 1.971, 7.525], [1.253, 6.748, 6.887], [6.568, 8.09, 1.86], [4.045, 7.901, 7.113], [3.643, 3.764, 4.281], [5.173, 6.13, 5.96], [5.763, 5.578, 0.944], [4.126, 3.294, 1.194], [2.018, 6.138, 9.437], [2.916, 6.546, 4.457]]}}, "run_times": ["melt and quenches on learned NEPs in LAMMPS, and an anneal on PET-MAD-S 1.6, 6 runs (113 to 115 atoms): 5,110 to 6,494 s each on 4 vCPUs (AMD EPYC).", "r²SCAN+rVV10 relaxation in VASP, 6 runs (113 to 115 atoms): 388 to 575 s each on 16 vCPUs (AMD EPYC, Intel Xeon).", "r²SCAN response to a field in VASP, with no result: 34 s on 16 vCPUs (Intel Xeon).", "r²SCAN+rVV10 elastic constants in VASP, 6 runs (113 to 115 atoms): 548 to 1,238 s each on 16 vCPUs (AMD EPYC, Intel Xeon).", "HSE06 levels in VASP, 4 runs (113 to 115 atoms): 69 to 117 s each on 16 vCPUs (AMD EPYC).", "r²SCAN optical spectrum in VASP, 4 runs (113 to 115 atoms): 324 to 503 s each on 16 vCPUs (AMD EPYC, Intel Xeon).", "r²SCAN response to a field in VASP, 3 runs (113 to 115 atoms): 744 to 1,915 s each on 16 vCPUs (AMD EPYC, Intel Xeon).", "r²SCAN+rVV10 force constants in VASP, 3 runs (113 to 115 atoms): 326 to 671 s each on 16 vCPUs (AMD EPYC, Intel Xeon)."]}